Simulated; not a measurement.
{"formula": "KAg2PS4", "space_group": "I-42m", "property": "relaxed structure and ground state", "method": {"name": "r²SCAN", "program": "ABINIT 10.8.3", "in_general": "The crystal is relaxed with density functional theory in ABINIT, a plane-wave PAW code, using r²SCAN, a meta-GGA functional, with spin. DFT starts from a learned potential's guess (PET-MAD or PET-OMat) where that lies near the starting structure, and from the starting structure too where the guess goes far. A few collinear magnetic orders are tried wherever a moment survives, and the relaxation keeps the starting symmetry unless such an order lowers it. All this is at 0 K, for perfectly ordered crystals, without zero-point energy, spin–orbit coupling, a Hubbard U or long-range dispersion forces. ABINIT's PAW files are the JTH set, which was made with PBE."}, "structure": {"cell": {"a": 6.628, "c": 8.257}, "sites": [["K", "2a", 0, 0, 0], ["Ag", "4d", 0, 0.5, 0.25], ["P", "2b", 0, 0, 0.5], ["S", "8i", 0.1815, 0.1815, 0.3602]], "relaxed_in": "r²SCAN", "starting_structure": "a measured one from the Crystallography Open Database", "before_relaxation": {"space_group": "I-42m", "cell": {"a": 6.647, "c": 8.169}, "sites": [["K", "2a", 0, 0, 0], ["Ag", "4d", 0, 0.5, 0.25], ["P", "2b", 0, 0, 0.5], ["S", "8i", 0.1813, 0.1813, 0.3602]]}}, "values": {"volume_Å3_per_atom": 22.67, "density_g_per_cm3": 3.79, "formation_energy_eV_per_atom": -0.592, "band_gap_eV": 1.57, "least_direct_gap_eV": 2.05, "magnetic_order": "none"}, "measured": ["Measured at an unlisted temperature: a = 6.647 Å and c = 8.169 Å (Wu and Bensch, Journal of Solid State Chemistry, 2008; COD 1509658). The relaxed volume is 0.5% larger. In the measured cell, the relaxed fractional coordinates put every atom within 0.01 Å of its measured place."], "notes_on_the_results": {"notes": ["Relaxed KAg₂PS₄: space group I-42m, 8 atoms in the primitive cell, 22.67 Å³ per atom, 3.79 g/cm³", "Neighbours: K has 8 S (4 at 3.20 and 4 at 3.43 Å) [KS₈ triangular dodecahedron]. Ag has 4 S at 2.59 Å [AgS₄, with angles of 97 and 139°]. P has 4 S at 2.06 Å. S has 1 P at 2.06 Å, 2 Ag at 2.59 Å and 2 K at 3.20 and 3.43 Å. The shortest K–Ag distance is 3.90 Å.", "Formation energy: −0.592 eV per atom, from bcc K (space group Im-3m), fcc Ag (space group Fm-3m), black P (space group Cmce; measured enthalpies start from red P or else from white P, which lies higher) and orthorhombic S₈ (space group Fddd).", "Magnetism: no moments survive from a start with parallel spins.", "Band gap (r²SCAN): 1.57 eV, indirect, from the zone-boundary point k = (0, 0, 1) to Γ. The least direct gap is 2.05 eV, at the zone-boundary point k = (0, 0, 1). Here k is in the reciprocal axes of the conventional cell."]}, "run_times": {"this_calculation": ["ABINIT, r²SCAN single point, 2 runs (8 atoms): 71 s (5×5×5 k-mesh) and 81 s (3×3×3 k-mesh, spin-polarised, light settings) on 16 vCPUs.", "The learned potential PET-OMat, finite-difference Hessian to precondition DFT's relaxation (8 atoms): 10 s on 4 vCPUs (AMD EPYC).", "ABINIT, r²SCAN relaxation (8 atoms, 3×3×3 k-mesh, 3 steps): 2.3 min on 16 vCPUs (Intel Xeon).", "ABINIT, r²SCAN single point with band energies (8 atoms, 75 k-points, bands at 73 k-points): 1.9 min on 16 vCPUs (Intel Xeon).", "Together these used 1.8 vCPU-hours."]}}